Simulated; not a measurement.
{"formula": "Sc2MgZn3", "space_group": "P-3m1", "property": "surface energy and work function", "of": {"face": "(1 0 -1 0)", "termination": "half a plane of MgZn, with ScZn at 1.34 Å beneath it as cut"}, "method": {"name": "r²SCAN on a slab", "program": "dft", "known_error": "In our r²SCAN tests, work functions were 0.2 eV too low on average and up to 0.7 (37 faces of 16 crystals), and five elements' mean surface energies within 21% of measurement; compounds' are untested."}, "notes": ["The surface stress is rough: in our test on one face of a metal, it went from 0.8 to 1.9 N/m with the mesh and the thickness.", "The cut leaves half of one plane on each side, and a face that ends in a whole plane can have very different values.", "The slab is bare and stoichiometric. A learned potential (PET-OMat) chose its cut and starting positions, from which r²SCAN relaxed it. A reconstruction may have been missed, and no other thickness was tried."], "values": {"surface_energy_J_per_m2": 1.43, "work_function_eV": 3.91, "tensile_surface_stress_averaged_over_directions_N_per_m": 1.1, "outer_atoms_move_out_from_slab_middle_A": {"Mg": -0.08, "Zn": -0.16}}, "structure": {"cell": {"a": 4.649, "c": 5.731}, "sites": [["Sc", "2d", "1/3", "2/3", 0.3147], ["Mg", "1a", 0, 0, 0], ["Zn", "1b", 0, 0, 0.5], ["Zn", "2d", "1/3", "2/3", 0.8184]], "relaxed_in": "r²SCAN", "starting_structure": "a guess, made by putting other elements into another crystal's structure, and relaxing or resizing it with learned potentials", "slab": {"atoms": 48, "thickness_A": 16.1, "surface_cell": {"a": 5.73, "b": 9.3, "gamma": 90.0}}}, "ground_state": {"method": "r²SCAN", "program": "dft", "energy_above_hull_meV_per_atom": 9, "magnetic_order": "none"}, "notes_on_the_results": {"notes": ["The cut breaks 18.8 Sc–Zn (2.79 to 2.89 Å), 11.3 Mg–Zn (2.88 Å), 11.3 Sc–Mg (3.23 Å), 11.3 Zn–Zn (3.25 Å) and 3.8 Sc–Sc (3.42 Å) bonds per nm², for the two new faces together.", "Another cut of this face gives 1.38 J/m², as the mean of its two sides."]}, "run_times": {"this_property": ["The learned potential PET-OMat, first guess at the structure, which DFT may not use (6 atoms): 7 s on 4 vCPUs (AMD EPYC).", "The learned potential PET-OMat, screening and relaxations of candidate slabs, 3 runs (at most 112 atoms): from 29 s (1 face) to 2.8 min (14 faces) on 16 vCPUs (AMD EPYC), summing to 3.8 min.", "r²SCAN relaxation in a fixed cell, 5 runs (cell with vacuum): from 28 s (18 atoms, 64 k-points, 4 steps) to 1.7 min (48 atoms, 28 k-points, 5 steps) on 16 vCPUs (Intel Xeon), summing to 5.7 min.", "r²SCAN single point, 7 runs: from 19 s (18 atoms, 144 k-points, cell with vacuum) to 93 s (36 atoms, 84 k-points, cell with vacuum) on 16 vCPUs, summing to 6.5 min.", "r²SCAN single point, 3 runs (6 atoms): from 22 s (12×12×12 k-mesh) to 1.7 min (2,040 k-points) on 4 vCPUs (Intel Xeon), summing to 3.7 min.", "Together these used 4.5 vCPU-hours.", "These runs were for 5 cuts of its faces together."]}}